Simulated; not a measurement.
{"series": "H beside N on the Si site of Si in a stack of HfO₂ on Si(001), by its depth at interface 1, the upper (001) face of Si under HfO₂", "what_changes": "its depth, and with it the local bonds and strain, which differ from site to site", "about": "These values are gathered from the members' own records, and the series may have further members that aren't given here. A pair of members is compared in the methods that have both. The methods disagree on it if two put it in opposite orders, each by more than any stated margin, and it's otherwise too close to tell if one is within that margin. Signs are counted likewise. A percentage is null where the mean size is within the margin. Agreement between methods doesn't show that they're right.", "quantities": [{"quantity": "the binding energy against the free atoms or radicals, in eV, with the Fermi level at mid-gap in Si", "methods_and_checks": ["Plane-wave PAW DFT, with waves that fade out about a cutoff of 510 eV and end at 561, the one k-point (¼, ¼, ¼) and 0.01 eV of Gaussian smearing. The meta-GGA r²SCAN and the screened hybrid HSE06 each relaxed all the atoms, at a fixed lattice. The learned potential PET-MAD proposed the forms. Each defect is in its lowest held charge, and a group such as OH is whole unless a note says otherwise. A layer's band edges are calculated apart, in the same functional on a k-mesh, and lined up by the potential at its inner atoms. They are the bulk material's, and lack a thin layer's confinement, though a monolayer's are those of the lone sheet. A crystal's have r²SCAN's shift from spin–orbit coupling, which nothing else has, and a glass's lie in the tails of its bands. Against 10 measured activation energies of H₂'s reaction with dangling bonds and of the H's loss, with zero-point terms, HSE06 was 0.35 eV off on average (16% of their size). That missed our marks, but beat predicting no change between like cases. The others' mean misses were: HISS 0.36 eV (17%), r²SCAN 0.39 eV (18%). At the Si and Ge of a channel, its barriers counted from H₂ in the gas were on average 0.33 eV too low (21%), and its energies to free an H atom 0.48 eV too high (18%). Some of the measured barriers count from H₂ dissolved in the oxide, which could move that first error by 0.1 eV (6%) either way. Those are all in Si, SiGe, SiC or SiO₂, and no other material's, passivant's or step's energy was checked. r²SCAN's anharmonic X–H stretches were on average 2.6% from 12 measured ones, some of them on free surfaces. That failed our check, as it did no better between like cases than predicting no change. Against 10 measured levels of dangling bonds at Si and SiC under SiO₂, HSE06 was 0.58 eV off on average (28% of the gap). That failed our check, as it did no better between like cases than predicting no change. On Si its +1/0 levels were on average 0.31 eV too low (28%), and its 0/−1 levels 0.13 eV too high (12%). On SiC those of a C adatom over a second-layer C, which may not be the measured centre, were 2.01 eV too high (62%). Against 46 measured levels of main-group defects in bulk crystals, placed in the middle of such stacks' channels, HSE06 gave a value for 43, and was 0.13 eV off on average (7% of the gap). That missed our marks, but beat predicting no change between like cases. Against 24 measured levels of transition metals placed likewise, HSE06 was 0.18 eV off on average (13% of the gap). That passed our check. Against 9 measured levels in insulators, which are less surely assigned, HSE06 gave a value for 7, and was 0.54 eV off on average (8% of the insulator's calculated gap), mostly too low. That missed our marks, but beat predicting no change between like cases. Against 36 measured valence offsets at insulators, HSE06 was 0.73 eV off on average (36% of their size), mostly too low. That missed our marks, but beat predicting no change between like cases. HSE06's isotropic hyperfine couplings were a median of 22% from 9 measured ones. That missed our marks, but beat predicting no change between like cases. For HfO₂ on Si(001), the HSE06 barrier for holes from Si into amorphous HfO₂, as a mean over its interfaces, is 0.20 eV (8%) under the median of 6 laboratories' measurements, which span 0.6 eV. For HfO₂ on Si(001), the HSE06 barrier for electrons from the valence edge of Si into amorphous HfO₂, as a mean over its interfaces, is 0.07 eV (2%) under one laboratory's measurement. "], "members": [{"member": "at a depth of 1.8 Å (Si98, which was bonded to two O and two Si)", "note": "At mid-gap HSE06 has the charge −1 when bare, and 0 with the passivant. In HSE06's charge +2, +1 and −1 the passivant isn't bonded to N238, as it is in the rest. A level between the two sorts moves the passivant, which may have a barrier. Bare: In HSE06 these atoms have left their sites in the clean stack, by up to 2.3 Å: in charge +1, 0 and −1, N238 and Si90; in charge −2 and −3, N238. The energies and levels of such a charge include that rearrangement. Bare: In HSE06's charge −2 the defect's rebonding has left Si77 short of a bond, about 4 Å away and 4.4 Å into the Si from interface 1, the upper (001) face of Si under HfO₂. A carrier on such an atom counts as staying at the defect, but the place given doesn't follow it there. With the passivant: In HSE06 these atoms have left their sites in the clean stack, by up to 3.0 Å: in charge +2, +1 and −1, N238 and Si90; in charge 0, O109. The energies and levels of such a charge include that rearrangement.", "HSE06": 3.47, "HISS": 3.73, "r²SCAN": 3.37}, {"member": "at a depth of 2.1 Å (Si85, which was bonded to four Si)", "note": "This site's other passivants may count from the higher form, so their energies needn't compare with these. Bare: In HSE06 these atoms have left their sites in the clean stack, by up to 2.4 Å: in charge 0 and −1, N238 and Si90. The energies and levels of such a charge include that rearrangement. Bare: In charge +1 the atoms ended in different forms in HSE06 and r²SCAN, so part of their difference is one of structure. With the passivant: In HSE06 these atoms have left their sites in the clean stack, by up to 2.3 Å: in charge 0, N238 and Si90. The energies and levels of such a charge include that rearrangement.", "HSE06": 3.12, "HISS": 3.22, "r²SCAN": 3.12}, {"member": "at a depth of 8.9 Å (Si52, which was bonded to four Si)", "note": "In HSE06's charge 0 the passivant isn't bonded to N238, as it is in the rest. A level between the two sorts moves the passivant, which may have a barrier.", "HSE06": 2.9, "HISS": 2.96, "r²SCAN": 2.93}], "agreement": {"margin": 0.05, "all methods": {"on_each_member's_sign": {"agree": 3, "disagree": 0}, "on_each_pair's_order": {"agree": 3, "disagree": 0}}, "HISS against HSE06": {"on_each_member's_sign": {"agree": 3, "disagree": 0}, "on_each_pair's_order": {"agree": 3, "disagree": 0}, "mean_difference": 0.14, "mean_absolute_difference_as_percent_of_the_mean_size": 4.4, "mean_absolute_difference_in_changes_between_members_as_percent_of_their_mean_size": 35.1}, "r²SCAN against HSE06": {"on_each_member's_sign": {"agree": 3, "disagree": 0}, "on_each_pair's_order": {"agree": 3, "disagree": 0}, "mean_difference": -0.0233, "mean_absolute_difference_as_percent_of_the_mean_size": 1.4, "mean_absolute_difference_in_changes_between_members_as_percent_of_their_mean_size": 22.8}}}, {"quantity": "the energy that passivation takes up, in eV, with atoms exchanged with their elements and the Fermi level at mid-gap in Si", "methods_and_checks": ["Plane-wave PAW DFT, with waves that fade out about a cutoff of 510 eV and end at 561, the one k-point (¼, ¼, ¼) and 0.01 eV of Gaussian smearing. The meta-GGA r²SCAN and the screened hybrid HSE06 each relaxed all the atoms, at a fixed lattice. The learned potential PET-MAD proposed the forms. Each defect is in its lowest held charge, and a group such as OH is whole unless a note says otherwise. A layer's band edges are calculated apart, in the same functional on a k-mesh, and lined up by the potential at its inner atoms. They are the bulk material's, and lack a thin layer's confinement, though a monolayer's are those of the lone sheet. A crystal's have r²SCAN's shift from spin–orbit coupling, which nothing else has, and a glass's lie in the tails of its bands. Against 10 measured activation energies of H₂'s reaction with dangling bonds and of the H's loss, with zero-point terms, HSE06 was 0.35 eV off on average (16% of their size). That missed our marks, but beat predicting no change between like cases. The others' mean misses were: HISS 0.36 eV (17%), r²SCAN 0.39 eV (18%). At the Si and Ge of a channel, its barriers counted from H₂ in the gas were on average 0.33 eV too low (21%), and its energies to free an H atom 0.48 eV too high (18%). Some of the measured barriers count from H₂ dissolved in the oxide, which could move that first error by 0.1 eV (6%) either way. Those are all in Si, SiGe, SiC or SiO₂, and no other material's, passivant's or step's energy was checked. r²SCAN's anharmonic X–H stretches were on average 2.6% from 12 measured ones, some of them on free surfaces. That failed our check, as it did no better between like cases than predicting no change. Against 10 measured levels of dangling bonds at Si and SiC under SiO₂, HSE06 was 0.58 eV off on average (28% of the gap). That failed our check, as it did no better between like cases than predicting no change. On Si its +1/0 levels were on average 0.31 eV too low (28%), and its 0/−1 levels 0.13 eV too high (12%). On SiC those of a C adatom over a second-layer C, which may not be the measured centre, were 2.01 eV too high (62%). Against 46 measured levels of main-group defects in bulk crystals, placed in the middle of such stacks' channels, HSE06 gave a value for 43, and was 0.13 eV off on average (7% of the gap). That missed our marks, but beat predicting no change between like cases. Against 24 measured levels of transition metals placed likewise, HSE06 was 0.18 eV off on average (13% of the gap). That passed our check. Against 9 measured levels in insulators, which are less surely assigned, HSE06 gave a value for 7, and was 0.54 eV off on average (8% of the insulator's calculated gap), mostly too low. That missed our marks, but beat predicting no change between like cases. Against 36 measured valence offsets at insulators, HSE06 was 0.73 eV off on average (36% of their size), mostly too low. That missed our marks, but beat predicting no change between like cases. HSE06's isotropic hyperfine couplings were a median of 22% from 9 measured ones. That missed our marks, but beat predicting no change between like cases. For HfO₂ on Si(001), the HSE06 barrier for holes from Si into amorphous HfO₂, as a mean over its interfaces, is 0.20 eV (8%) under the median of 6 laboratories' measurements, which span 0.6 eV. For HfO₂ on Si(001), the HSE06 barrier for electrons from the valence edge of Si into amorphous HfO₂, as a mean over its interfaces, is 0.07 eV (2%) under one laboratory's measurement. "], "members": [{"member": "at a depth of 1.8 Å (Si98, which was bonded to two O and two Si)", "note": "At mid-gap HSE06 has the charge −1 when bare, and 0 with the passivant. In HSE06's charge +2, +1 and −1 the passivant isn't bonded to N238, as it is in the rest. A level between the two sorts moves the passivant, which may have a barrier. Bare: In HSE06 these atoms have left their sites in the clean stack, by up to 2.3 Å: in charge +1, 0 and −1, N238 and Si90; in charge −2 and −3, N238. The energies and levels of such a charge include that rearrangement. Bare: In HSE06's charge −2 the defect's rebonding has left Si77 short of a bond, about 4 Å away and 4.4 Å into the Si from interface 1, the upper (001) face of Si under HfO₂. A carrier on such an atom counts as staying at the defect, but the place given doesn't follow it there. With the passivant: In HSE06 these atoms have left their sites in the clean stack, by up to 3.0 Å: in charge +2, +1 and −1, N238 and Si90; in charge 0, O109. The energies and levels of such a charge include that rearrangement.", "HSE06": -1.21, "HISS": -1.46, "r²SCAN": -1.03}, {"member": "at a depth of 2.1 Å (Si85, which was bonded to four Si)", "note": "This site's other passivants may count from the higher form, so their energies needn't compare with these. Bare: In HSE06 these atoms have left their sites in the clean stack, by up to 2.4 Å: in charge 0 and −1, N238 and Si90. The energies and levels of such a charge include that rearrangement. Bare: In charge +1 the atoms ended in different forms in HSE06 and r²SCAN, so part of their difference is one of structure. With the passivant: In HSE06 these atoms have left their sites in the clean stack, by up to 2.3 Å: in charge 0, N238 and Si90. The energies and levels of such a charge include that rearrangement.", "HSE06": -0.86, "HISS": -0.96, "r²SCAN": -0.78}, {"member": "at a depth of 8.9 Å (Si52, which was bonded to four Si)", "note": "In HSE06's charge 0 the passivant isn't bonded to N238, as it is in the rest. A level between the two sorts moves the passivant, which may have a barrier.", "HSE06": -0.64, "HISS": -0.7, "r²SCAN": -0.6}], "agreement": {"margin": 0.05, "all methods": {"on_each_member's_sign": {"agree": 3, "disagree": 0}, "on_each_pair's_order": {"agree": 3, "disagree": 0}}, "HISS against HSE06": {"on_each_member's_sign": {"agree": 3, "disagree": 0}, "on_each_pair's_order": {"agree": 3, "disagree": 0}, "mean_difference": -0.137, "mean_absolute_difference_as_percent_of_the_mean_size": 15.1, "mean_absolute_difference_in_changes_between_members_as_percent_of_their_mean_size": 33.3}, "r²SCAN against HSE06": {"on_each_member's_sign": {"agree": 3, "disagree": 0}, "on_each_pair's_order": {"agree": 3, "disagree": 0}, "mean_difference": 0.1, "mean_absolute_difference_as_percent_of_the_mean_size": 11.1, "mean_absolute_difference_in_changes_between_members_as_percent_of_their_mean_size": 24.6}}}, {"quantity": "the level +2/+1 with the passivant, in eV over the valence edge of Si", "methods_and_checks": ["Plane-wave PAW DFT, with waves that fade out about a cutoff of 510 eV and end at 561, the one k-point (¼, ¼, ¼) and 0.01 eV of Gaussian smearing. The meta-GGA r²SCAN and the screened hybrid HSE06 each relaxed all the atoms, at a fixed lattice. The learned potential PET-MAD proposed the forms. Each defect is in its lowest held charge, and a group such as OH is whole unless a note says otherwise. A layer's band edges are calculated apart, in the same functional on a k-mesh, and lined up by the potential at its inner atoms. They are the bulk material's, and lack a thin layer's confinement, though a monolayer's are those of the lone sheet. A crystal's have r²SCAN's shift from spin–orbit coupling, which nothing else has, and a glass's lie in the tails of its bands. Against 10 measured activation energies of H₂'s reaction with dangling bonds and of the H's loss, with zero-point terms, HSE06 was 0.35 eV off on average (16% of their size). That missed our marks, but beat predicting no change between like cases. The others' mean misses were: HISS 0.36 eV (17%), r²SCAN 0.39 eV (18%). At the Si and Ge of a channel, its barriers counted from H₂ in the gas were on average 0.33 eV too low (21%), and its energies to free an H atom 0.48 eV too high (18%). Some of the measured barriers count from H₂ dissolved in the oxide, which could move that first error by 0.1 eV (6%) either way. Those are all in Si, SiGe, SiC or SiO₂, and no other material's, passivant's or step's energy was checked. r²SCAN's anharmonic X–H stretches were on average 2.6% from 12 measured ones, some of them on free surfaces. That failed our check, as it did no better between like cases than predicting no change. Against 10 measured levels of dangling bonds at Si and SiC under SiO₂, HSE06 was 0.58 eV off on average (28% of the gap). That failed our check, as it did no better between like cases than predicting no change. On Si its +1/0 levels were on average 0.31 eV too low (28%), and its 0/−1 levels 0.13 eV too high (12%). On SiC those of a C adatom over a second-layer C, which may not be the measured centre, were 2.01 eV too high (62%). Against 46 measured levels of main-group defects in bulk crystals, placed in the middle of such stacks' channels, HSE06 gave a value for 43, and was 0.13 eV off on average (7% of the gap). That missed our marks, but beat predicting no change between like cases. Against 24 measured levels of transition metals placed likewise, HSE06 was 0.18 eV off on average (13% of the gap). That passed our check. Against 9 measured levels in insulators, which are less surely assigned, HSE06 gave a value for 7, and was 0.54 eV off on average (8% of the insulator's calculated gap), mostly too low. That missed our marks, but beat predicting no change between like cases. Against 36 measured valence offsets at insulators, HSE06 was 0.73 eV off on average (36% of their size), mostly too low. That missed our marks, but beat predicting no change between like cases. HSE06's isotropic hyperfine couplings were a median of 22% from 9 measured ones. That missed our marks, but beat predicting no change between like cases. For HfO₂ on Si(001), the HSE06 barrier for holes from Si into amorphous HfO₂, as a mean over its interfaces, is 0.20 eV (8%) under the median of 6 laboratories' measurements, which span 0.6 eV. For HfO₂ on Si(001), the HSE06 barrier for electrons from the valence edge of Si into amorphous HfO₂, as a mean over its interfaces, is 0.07 eV (2%) under one laboratory's measurement. "], "members": [{"member": "at a depth of 1.8 Å (Si98, which was bonded to two O and two Si)", "note": "In HSE06 these two charges are never the lowest together. In HSE06's charge +2, +1 and −1 the passivant isn't bonded to N238, as it is in the rest. A level between the two sorts moves the passivant, which may have a barrier. Bare: In HSE06 these atoms have left their sites in the clean stack, by up to 2.3 Å: in charge +1, 0 and −1, N238 and Si90; in charge −2 and −3, N238. The energies and levels of such a charge include that rearrangement. Bare: In HSE06's charge −2 the defect's rebonding has left Si77 short of a bond, about 4 Å away and 4.4 Å into the Si from interface 1, the upper (001) face of Si under HfO₂. A carrier on such an atom counts as staying at the defect, but the place given doesn't follow it there. With the passivant: In HSE06 these atoms have left their sites in the clean stack, by up to 3.0 Å: in charge +2, +1 and −1, N238 and Si90; in charge 0, O109. The energies and levels of such a charge include that rearrangement.", "HSE06": -0.02, "HISS": 0.1, "TASK": -0.23, "r²SCAN": -0.24}, {"member": "at a depth of 2.1 Å (Si85, which was bonded to four Si)", "note": "In HSE06 these two charges are never the lowest together. This site's other passivants may count from the higher form, so their energies needn't compare with these. Bare: In HSE06 these atoms have left their sites in the clean stack, by up to 2.4 Å: in charge 0 and −1, N238 and Si90. The energies and levels of such a charge include that rearrangement. Bare: In charge +1 the atoms ended in different forms in HSE06 and r²SCAN, so part of their difference is one of structure. With the passivant: In HSE06 these atoms have left their sites in the clean stack, by up to 2.3 Å: in charge 0, N238 and Si90. The energies and levels of such a charge include that rearrangement.", "HSE06": 0.71, "HISS": 1.02, "TASK": 0.52, "r²SCAN": 0.37}, {"member": "at a depth of 8.9 Å (Si52, which was bonded to four Si)", "note": "In HSE06's charge 0 the passivant isn't bonded to N238, as it is in the rest. A level between the two sorts moves the passivant, which may have a barrier.", "HSE06": -0.3, "HISS": -0.26, "TASK": -0.52, "r²SCAN": -0.44}], "agreement": {"margin": 0.05, "HISS against HSE06": {"on_each_member's_sign": {"agree": 2, "disagree": 0, "too_close_to_tell": 1}, "on_each_pair's_order": {"agree": 3, "disagree": 0}, "mean_difference": 0.157, "mean_absolute_difference_as_percent_of_the_mean_size": 45.6, "mean_absolute_difference_in_changes_between_members_as_percent_of_their_mean_size": 26.7}, "TASK against HSE06": {"on_each_member's_sign": {"agree": 2, "disagree": 0, "too_close_to_tell": 1}, "on_each_pair's_order": {"agree": 3, "disagree": 0}, "mean_difference": -0.207, "mean_absolute_difference_as_percent_of_the_mean_size": 60.2, "mean_absolute_difference_in_changes_between_members_as_percent_of_their_mean_size": 3.0}, "r²SCAN against HSE06": {"on_each_member's_sign": {"agree": 2, "disagree": 0, "too_close_to_tell": 1}, "on_each_pair's_order": {"agree": 3, "disagree": 0}, "mean_difference": -0.233, "mean_absolute_difference_as_percent_of_the_mean_size": 68.0, "mean_absolute_difference_in_changes_between_members_as_percent_of_their_mean_size": 19.8}}}, {"quantity": "the level +2/0 with the passivant, in eV over the valence edge of Si", "methods_and_checks": ["Plane-wave PAW DFT, with waves that fade out about a cutoff of 510 eV and end at 561, the one k-point (¼, ¼, ¼) and 0.01 eV of Gaussian smearing. The meta-GGA r²SCAN and the screened hybrid HSE06 each relaxed all the atoms, at a fixed lattice. The learned potential PET-MAD proposed the forms. Each defect is in its lowest held charge, and a group such as OH is whole unless a note says otherwise. A layer's band edges are calculated apart, in the same functional on a k-mesh, and lined up by the potential at its inner atoms. They are the bulk material's, and lack a thin layer's confinement, though a monolayer's are those of the lone sheet. A crystal's have r²SCAN's shift from spin–orbit coupling, which nothing else has, and a glass's lie in the tails of its bands. Against 10 measured activation energies of H₂'s reaction with dangling bonds and of the H's loss, with zero-point terms, HSE06 was 0.35 eV off on average (16% of their size). That missed our marks, but beat predicting no change between like cases. The others' mean misses were: HISS 0.36 eV (17%), r²SCAN 0.39 eV (18%). At the Si and Ge of a channel, its barriers counted from H₂ in the gas were on average 0.33 eV too low (21%), and its energies to free an H atom 0.48 eV too high (18%). Some of the measured barriers count from H₂ dissolved in the oxide, which could move that first error by 0.1 eV (6%) either way. Those are all in Si, SiGe, SiC or SiO₂, and no other material's, passivant's or step's energy was checked. r²SCAN's anharmonic X–H stretches were on average 2.6% from 12 measured ones, some of them on free surfaces. That failed our check, as it did no better between like cases than predicting no change. Against 10 measured levels of dangling bonds at Si and SiC under SiO₂, HSE06 was 0.58 eV off on average (28% of the gap). That failed our check, as it did no better between like cases than predicting no change. On Si its +1/0 levels were on average 0.31 eV too low (28%), and its 0/−1 levels 0.13 eV too high (12%). On SiC those of a C adatom over a second-layer C, which may not be the measured centre, were 2.01 eV too high (62%). Against 46 measured levels of main-group defects in bulk crystals, placed in the middle of such stacks' channels, HSE06 gave a value for 43, and was 0.13 eV off on average (7% of the gap). That missed our marks, but beat predicting no change between like cases. Against 24 measured levels of transition metals placed likewise, HSE06 was 0.18 eV off on average (13% of the gap). That passed our check. Against 9 measured levels in insulators, which are less surely assigned, HSE06 gave a value for 7, and was 0.54 eV off on average (8% of the insulator's calculated gap), mostly too low. That missed our marks, but beat predicting no change between like cases. Against 36 measured valence offsets at insulators, HSE06 was 0.73 eV off on average (36% of their size), mostly too low. That missed our marks, but beat predicting no change between like cases. HSE06's isotropic hyperfine couplings were a median of 22% from 9 measured ones. That missed our marks, but beat predicting no change between like cases. For HfO₂ on Si(001), the HSE06 barrier for holes from Si into amorphous HfO₂, as a mean over its interfaces, is 0.20 eV (8%) under the median of 6 laboratories' measurements, which span 0.6 eV. For HfO₂ on Si(001), the HSE06 barrier for electrons from the valence edge of Si into amorphous HfO₂, as a mean over its interfaces, is 0.07 eV (2%) under one laboratory's measurement. "], "members": [{"member": "at a depth of 1.8 Å (Si98, which was bonded to two O and two Si)", "note": "In HSE06's charge +2, +1 and −1 the passivant isn't bonded to N238, as it is in the rest. A level between the two sorts moves the passivant, which may have a barrier. Bare: In HSE06 these atoms have left their sites in the clean stack, by up to 2.3 Å: in charge +1, 0 and −1, N238 and Si90; in charge −2 and −3, N238. The energies and levels of such a charge include that rearrangement. Bare: In HSE06's charge −2 the defect's rebonding has left Si77 short of a bond, about 4 Å away and 4.4 Å into the Si from interface 1, the upper (001) face of Si under HfO₂. A carrier on such an atom counts as staying at the defect, but the place given doesn't follow it there. With the passivant: In HSE06 these atoms have left their sites in the clean stack, by up to 3.0 Å: in charge +2, +1 and −1, N238 and Si90; in charge 0, O109. The energies and levels of such a charge include that rearrangement.", "HSE06": -1.59, "HISS": -1.59, "TASK": -1.94, "r²SCAN": -1.75}, {"member": "at a depth of 2.1 Å (Si85, which was bonded to four Si)", "note": "This site's other passivants may count from the higher form, so their energies needn't compare with these. Bare: In HSE06 these atoms have left their sites in the clean stack, by up to 2.4 Å: in charge 0 and −1, N238 and Si90. The energies and levels of such a charge include that rearrangement. Bare: In charge +1 the atoms ended in different forms in HSE06 and r²SCAN, so part of their difference is one of structure. With the passivant: In HSE06 these atoms have left their sites in the clean stack, by up to 2.3 Å: in charge 0, N238 and Si90. The energies and levels of such a charge include that rearrangement.", "HSE06": 0.26, "HISS": 0.41, "TASK": -0.05, "r²SCAN": -0.04}], "agreement": {"margin": 0.05, "HISS against HSE06": {"on_each_member's_sign": {"agree": 2, "disagree": 0}, "on_each_pair's_order": {"agree": 1, "disagree": 0}, "mean_difference": 0.075, "mean_absolute_difference_as_percent_of_the_mean_size": 8.1, "mean_absolute_difference_in_changes_between_members_as_percent_of_their_mean_size": 8.1}, "TASK against HSE06": {"on_each_member's_sign": {"agree": 1, "disagree": 0, "too_close_to_tell": 1}, "on_each_pair's_order": {"agree": 1, "disagree": 0}, "mean_difference": -0.33, "mean_absolute_difference_as_percent_of_the_mean_size": 35.7, "mean_absolute_difference_in_changes_between_members_as_percent_of_their_mean_size": 2.2}, "r²SCAN against HSE06": {"on_each_member's_sign": {"agree": 1, "disagree": 0, "too_close_to_tell": 1}, "on_each_pair's_order": {"agree": 1, "disagree": 0}, "mean_difference": -0.23, "mean_absolute_difference_as_percent_of_the_mean_size": 24.9, "mean_absolute_difference_in_changes_between_members_as_percent_of_their_mean_size": 7.6}}}, {"quantity": "the level +1/0 with the passivant, in eV over the valence edge of Si", "methods_and_checks": ["Plane-wave PAW DFT, with waves that fade out about a cutoff of 510 eV and end at 561, the one k-point (¼, ¼, ¼) and 0.01 eV of Gaussian smearing. The meta-GGA r²SCAN and the screened hybrid HSE06 each relaxed all the atoms, at a fixed lattice. The learned potential PET-MAD proposed the forms. Each defect is in its lowest held charge, and a group such as OH is whole unless a note says otherwise. A layer's band edges are calculated apart, in the same functional on a k-mesh, and lined up by the potential at its inner atoms. They are the bulk material's, and lack a thin layer's confinement, though a monolayer's are those of the lone sheet. A crystal's have r²SCAN's shift from spin–orbit coupling, which nothing else has, and a glass's lie in the tails of its bands. Against 10 measured activation energies of H₂'s reaction with dangling bonds and of the H's loss, with zero-point terms, HSE06 was 0.35 eV off on average (16% of their size). That missed our marks, but beat predicting no change between like cases. The others' mean misses were: HISS 0.36 eV (17%), r²SCAN 0.39 eV (18%). At the Si and Ge of a channel, its barriers counted from H₂ in the gas were on average 0.33 eV too low (21%), and its energies to free an H atom 0.48 eV too high (18%). Some of the measured barriers count from H₂ dissolved in the oxide, which could move that first error by 0.1 eV (6%) either way. Those are all in Si, SiGe, SiC or SiO₂, and no other material's, passivant's or step's energy was checked. r²SCAN's anharmonic X–H stretches were on average 2.6% from 12 measured ones, some of them on free surfaces. That failed our check, as it did no better between like cases than predicting no change. Against 10 measured levels of dangling bonds at Si and SiC under SiO₂, HSE06 was 0.58 eV off on average (28% of the gap). That failed our check, as it did no better between like cases than predicting no change. On Si its +1/0 levels were on average 0.31 eV too low (28%), and its 0/−1 levels 0.13 eV too high (12%). On SiC those of a C adatom over a second-layer C, which may not be the measured centre, were 2.01 eV too high (62%). Against 46 measured levels of main-group defects in bulk crystals, placed in the middle of such stacks' channels, HSE06 gave a value for 43, and was 0.13 eV off on average (7% of the gap). That missed our marks, but beat predicting no change between like cases. Against 24 measured levels of transition metals placed likewise, HSE06 was 0.18 eV off on average (13% of the gap). That passed our check. Against 9 measured levels in insulators, which are less surely assigned, HSE06 gave a value for 7, and was 0.54 eV off on average (8% of the insulator's calculated gap), mostly too low. That missed our marks, but beat predicting no change between like cases. Against 36 measured valence offsets at insulators, HSE06 was 0.73 eV off on average (36% of their size), mostly too low. That missed our marks, but beat predicting no change between like cases. HSE06's isotropic hyperfine couplings were a median of 22% from 9 measured ones. That missed our marks, but beat predicting no change between like cases. For HfO₂ on Si(001), the HSE06 barrier for holes from Si into amorphous HfO₂, as a mean over its interfaces, is 0.20 eV (8%) under the median of 6 laboratories' measurements, which span 0.6 eV. For HfO₂ on Si(001), the HSE06 barrier for electrons from the valence edge of Si into amorphous HfO₂, as a mean over its interfaces, is 0.07 eV (2%) under one laboratory's measurement. "], "members": [{"member": "at a depth of 1.8 Å (Si98, which was bonded to two O and two Si)", "note": "In HSE06 these two charges are never the lowest together. In HSE06's charge +2, +1 and −1 the passivant isn't bonded to N238, as it is in the rest. A level between the two sorts moves the passivant, which may have a barrier. Bare: In HSE06 these atoms have left their sites in the clean stack, by up to 2.3 Å: in charge +1, 0 and −1, N238 and Si90; in charge −2 and −3, N238. The energies and levels of such a charge include that rearrangement. Bare: In HSE06's charge −2 the defect's rebonding has left Si77 short of a bond, about 4 Å away and 4.4 Å into the Si from interface 1, the upper (001) face of Si under HfO₂. A carrier on such an atom counts as staying at the defect, but the place given doesn't follow it there. With the passivant: In HSE06 these atoms have left their sites in the clean stack, by up to 3.0 Å: in charge +2, +1 and −1, N238 and Si90; in charge 0, O109. The energies and levels of such a charge include that rearrangement.", "HSE06": -3.17, "HISS": -3.28, "TASK": -3.65, "r²SCAN": -3.26}, {"member": "at a depth of 2.1 Å (Si85, which was bonded to four Si)", "note": "In HSE06 these two charges are never the lowest together. This site's other passivants may count from the higher form, so their energies needn't compare with these. Bare: In HSE06 these atoms have left their sites in the clean stack, by up to 2.4 Å: in charge 0 and −1, N238 and Si90. The energies and levels of such a charge include that rearrangement. Bare: In charge +1 the atoms ended in different forms in HSE06 and r²SCAN, so part of their difference is one of structure. With the passivant: In HSE06 these atoms have left their sites in the clean stack, by up to 2.3 Å: in charge 0, N238 and Si90. The energies and levels of such a charge include that rearrangement.", "HISS": -0.2, "r²SCAN": -0.45}, {"member": "at a depth of 8.9 Å (Si52, which was bonded to four Si)", "note": "In HSE06's charge 0 the passivant isn't bonded to N238, as it is in the rest. A level between the two sorts moves the passivant, which may have a barrier.", "HSE06": -0.26, "HISS": -0.1, "TASK": -0.76, "r²SCAN": -0.53}]}]}